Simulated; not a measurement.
{"title": "A matched pair for the selective deposition of Mo: Mo(CO)₆, with no inhibitor, on Mo(110) and on aminated cristobalite", "precursor": "Mo(CO)₆ [hexacarbonylmolybdenum]", "co-reactant": "H₂ [hydrogen]", "series": ["Selective deposition: each precursor, with no inhibitor, on two surfaces. The first is bare Mo(110), and the second is α-cristobalite SiO₂(101) with 4.9 NH₂ per nm²", "Selective deposition: Mo(CO)₆ [hexacarbonylmolybdenum], with no inhibitor, on two surfaces. The first is bare Mo(110), and the second is each member in turn"], "method": "Plane-wave PAW DFT, on periodic slabs. Learned potentials quenched any glass and proposed the poses and paths, and r²SCAN+rVV10 refined the lowest, so it gives the structures, bond lengths and charges. The other functionals' energies are single points on those structures, with hybrids only where the slab has a gap. A lower pose or path may exist, and only a few sorts of first reaction were searched.", "known_errors": "Such calculations failed our test of whether they predict a measured selectivity. A kinetic rule, which we fixed beforehand, turned their energies into a call of growth on one surface, on the other, or with no selectivity. It was right for 22 of 50 published cases (44%), where always saying “no selectivity” is right for 25. Of the 25 selective cases it got 6 and had 3 backwards, and it called 9 of the other 25 selective. Where all the functionals agreed it was right for 19 of 38. On 24 further cases it got 11, as does that same guess. This tests the slabs, the energies and that rule together, and says nothing of any one energy's accuracy. The simpler comparisons of rates that are given here weren't tested themselves, and neither they nor the methods' agreement should be read as a forecast of whether or where a film grows. Each surface is one small, ideal patch, which is taken to stay as it is. A rate is that of the most reactive site that was found, however scarce, so a face with few such sites can seem as reactive as one with many. Steps, grain boundaries, dirt, later reactions, the precursor's decomposition in the gas and the growth of nuclei are left out, so a ratio of first steps' rates isn't a film's selectivity. This method's transition states missed our check against measurements: r²SCAN+rVV10 put 18 of 19, mostly of small molecules on silicon and metals, lower against the gas than experiments do, and was off by 0.38 eV on average (76% of their mean size, or 3.7 decades in a rate at 250 °C), and rev-vdW-DF2 by 0.30 eV (59%). A second check judged r²SCAN+rVV10's mean errors by pass marks that we fixed beforehand. Its measurements are mostly of small molecules, and its desorptions mostly of weakly bound ones, near 200 K. The 55 free-energy barriers to desorption from metals were 22% off, mostly too high, which passes, but is no better than guessing one value for all (rev-vdW-DF2 was 30% off, mostly too low, and misses). Without Au and Ag r²SCAN+rVV10's error is 32%, which would miss. The 31 on bare oxides and graphite were 18% off, which passes (rev-vdW-DF2 was 29% off, and misses). The 20 prefactors of desorption were 1.5 decades off, mostly too high, which only just passes, but is no better than guessing one value for all. The 16 free-energy barriers to a first reaction on metals were 26% off, mostly too low, which misses (rev-vdW-DF2 was 26% off, mostly too low, and misses). The 14 free-energy barriers to a layer's decomposition on metals were 51% off, mostly too high, which misses, and is no better than guessing one value for all (rev-vdW-DF2 was 50% off, and misses). The worst was four times too high, in a perfect layer that left its fragments no free site, and 3 more layers gave no value. The 10 chances that a precursor reacts at a collision were 4.2 decades off, too high in 8, which misses, and is no better than guessing one value for all (rev-vdW-DF2 was 4.0 decades off, too high in 8, and misses). About half of those references are our estimates from the dose that saturates a face, whereas the calculation is for its best site. The 12 chances that H₂ or CH₄ reacts at a collision with a metal were 1.6 decades off, too high in 12, which passes (rev-vdW-DF2 was 1.0 decades off, too high in 10, and passes). The 43 full layers' densities were 27% off, which misses. On metals the outcome was right for 42 of 43 molecules that react on heating, and 18 of 27 that leave whole, which misses. Another 5 of its slowest cases hadn't ended. No rate was checked for a precursor of Mo, Ru or Hf, on a native oxide, or for any precursor on a layer. The aminated cristobalite slab isn't in its lowest form. The values here count from the slab as it was prepared, unless they say otherwise. We didn't test whether a state has taken a lower form.", "definitions": "Energies are electronic ones, in eV, with no zero-point term. A binding energy, a top and a reaction energy count from the surface and the molecule apart, and are negative where they lie lower. A reaction's top is its highest saddle, or what stands in for one, and its products may lie higher still. Its barrier is that top above the whole molecule's bound state, as it's given. No barrier was searched between that state and the gas or a path's start, so the desorption barrier is taken as the binding's size. A reaction's values are those of the site where its path was followed, and its product may lie lower at another. A table of the fastest reaction's rates takes each method's own fastest at each temperature. A star marks what is bound to the surface, and ·H a molecule or ligand that has taken up a hydrogen.", "rates": {"about": "Rates are by transition-state theory, from each named method's energies on r²SCAN+rVV10's structures, with a value for each temperature. The spread is the range of the methods' logarithms. rev-vdW-DF2 and optB88-vdW are close kin, so their agreement shows little. Gases are ideal, with their translation, rigid rotation, symmetry number and spin. Calculated vibrations are r²SCAN+rVV10's harmonic ones, of the whole molecule and of the surface's light atoms that it engages. A small imaginary one counts as real, and any under 50 cm⁻¹ is raised to that. Estimated vibrations come from a rule of ours, which turns a gas's rigid motions into soft vibrations and is fitted to calculated ones, so their prefactors are only typical ones. On 919 calculated states, most of them outside that fit, it misses the free energy's thermal part by 12% on average (about 13-fold in a rate at 280 °C), and by far more with bulky ligands, so it's shifted to match a like calculated state where there is one. Every site is taken to cover 0.2 nm², to match the calculated one, to ignore its neighbours and to trap each molecule that strikes it while it's empty. Desorption follows from that by detailed balance. “At once” marks a constant over kT/h, about 10¹³ s⁻¹, where this theory fails and no spread is given. A reaction's rate is how fast an unreacted site is converted for good, if that were its only reaction. A product can fall back until its by-product leaves, or until a further step uses it up, which is assumed to take a second. Only the time that a site spends unreacted is counted, so a rate can exceed that step's. An H atom that splits off an arriving molecule on a metal is assumed not to return. The rate includes the wait for a molecule, so it can't exceed the collisions, and methods that all reach that limit may still differ on the barrier. Tunnelling, other conformers and a weakly bound molecule's free gliding are left out, so the spread isn't the whole error. These are single steps on an ideal face, and not rates of growth.", "celsius": [150, 250, 350], "pressures_Pa": {"precursor": 10, "co-reactant": 100}}, "surfaces": {"Mo(110)": {"is": "bare Mo(110)", "work_function_eV": {"r²SCAN+rVV10": 4.74}}, "aminated cristobalite": {"is": "α-cristobalite SiO₂(101) with 4.9 NH₂ per nm²", "note": "Its top sheet keeps the crystal's tilts. In r²SCAN+rVV10 another pattern of tilts is lower, by 9 meV for each NH₂.", "slab's_band_edges_from_the_vacuum_eV": {"r²SCAN+rVV10": {"highest_filled": -5.94, "lowest_empty": -0.5}, "HSE06-D3(BJ)": {"highest_filled": -6.7, "lowest_empty": -0.61}}}}, "precursor_on_the_clean_surfaces": {"Mo(110)": {"cell": "1.12 nm², 64 atoms before the gas, 3×3 k-points and 540 eV", "doubts": ["Some of these results are doubtful; see the notes after them."], "whole_molecule": {"held_by": "9 bonds between its C and the face's Mo, 4 bonds between its Mo and the face's Mo and 5 bonds between its O and the face's Mo", "shortest_distances_Å": {"its C to the face's Mo": 2.02, "its Mo to the face's Mo": 2.69, "its O to the face's Mo": 2.12}, "its_most_stretched_bond": "Mo–C, by 22%", "bader_charge_of_the_bound_molecule_e": -3.18, "binding_energy_eV": {"r²SCAN+rVV10": -5.35, "rev-vdW-DF2": -4.77, "optB88-vdW": -4.51, "spread": "0.84 eV (16%)"}, "vibrations": "calculated", "desorption": {"log10_prefactor_per_second_at_250_C": 20.0, "log10_rate_constant_per_second": {"r²SCAN+rVV10": [-44.3, -32.0, -23.7], "rev-vdW-DF2": [-37.4, -26.4, -19.0], "optB88-vdW": [-34.3, -23.9, -16.9], "spread": [10.0, 8.1, 6.8]}}}, "fastest_reaction_by_r²SCAN+rVV10_at_250_C": {"equation": "Mo(CO)₆ → Mo(CO)₅* + CO*", "doubts": ["Some of these results are doubtful; see the notes after them."], "sort": "scission of its Mo–CO bond", "lengths_at_its_top_Å": {"Mo–C, parting": 2.7}, "bader_charge_of_the_gas's_atoms_at_its_end_e": -3.06, "barrier_eV": {"r²SCAN+rVV10": 0.04, "rev-vdW-DF2": 0.15, "optB88-vdW": 0.19, "spread": "0.15 eV"}, "top_eV": {"r²SCAN+rVV10": -5.31, "rev-vdW-DF2": -4.62, "optB88-vdW": -4.32, "spread": "0.99 eV (19%)"}, "reaction_energy_eV": {"r²SCAN+rVV10": -5.92, "rev-vdW-DF2": -5.3, "optB88-vdW": -5.03, "spread": "0.89 eV (15%)"}, "vibrations": "calculated", "log10_prefactor_per_second_at_250_C": 12.5, "notes_on_the_results": {"doubts": ["One of its bonds parts where no saddle was located, so its saddle is that of another stage.", "Its reaction energy is that of a lower form of the product, to which no way was calculated."]}}, "log10_rate_of_the_fastest_reaction_per_site_per_second": {"r²SCAN+rVV10": [4.2, 4.1, 4.1], "rev-vdW-DF2": [4.2, 4.1, 4.1], "optB88-vdW": [4.2, 4.1, 4.1], "spread": [0.0, 0.0, 0.0]}, "notes_on_the_results": {"doubts": ["The bound molecule has a bond far longer than in the gas (Mo–C, by 22%), so it's only loosely called whole."]}}, "aminated cristobalite": {"cell": "1.63 nm², 120 atoms before the gas, 1×1 k-points and 540 eV", "whole_molecule": {"held_by": "no bond or hydrogen bond, going by distances", "shortest_distances_Å": {"its O to the face's H": 2.61}, "bader_charge_of_the_bound_molecule_e": -0.04, "binding_energy_eV": {"r²SCAN+rVV10": -0.52, "rev-vdW-DF2": -0.38, "optB88-vdW": -0.62, "HSE06-D3(BJ)": -0.56, "ωB97M-V": -0.53, "spread": "0.24 eV (46%)"}, "vibrations": "calculated", "desorption": {"log10_prefactor_per_second_at_250_C": 16.7, "log10_rate_constant_per_second": {"r²SCAN+rVV10": [11.8, 12.7, "at once"], "rev-vdW-DF2": ["at once", "at once", "at once"], "optB88-vdW": [10.5, 11.7, 12.5], "HSE06-D3(BJ)": [11.2, 12.3, 13.0], "ωB97M-V": [11.6, 12.6, "at once"]}}}, "fastest_reaction_by_r²SCAN+rVV10_at_250_C": {"equation": "Mo(CO)₆ → Mo(CO)₅* + CO", "sort": "loss of its CO to the gas", "lengths_at_its_top_Å": {"Mo–C, parting": 2.69, "Mo–N, forming": 2.91}, "barrier_eV": {"r²SCAN+rVV10": 1.11, "rev-vdW-DF2": 1.08, "optB88-vdW": 1.05, "HSE06-D3(BJ)": 1.13, "ωB97M-V": 1.13, "spread": "0.08 eV (7%)"}, "top_eV": {"r²SCAN+rVV10": 0.59, "rev-vdW-DF2": 0.7, "optB88-vdW": 0.43, "HSE06-D3(BJ)": 0.56, "ωB97M-V": 0.6, "spread": "0.27 eV (46%)"}, "reaction_energy_with_the_by_product_in_the_gas_eV": {"r²SCAN+rVV10": 0.04, "rev-vdW-DF2": 0.12, "optB88-vdW": -0.1, "HSE06-D3(BJ)": -0.07, "ωB97M-V": -0.07, "spread": "0.22 eV"}, "desorption_barrier_of_the_by_product_eV": {"r²SCAN+rVV10": 0.12, "rev-vdW-DF2": 0.04, "optB88-vdW": 0.12, "HSE06-D3(BJ)": 0.08, "ωB97M-V": 0.09, "spread": "0.08 eV (67%)"}, "vibrations": "calculated", "log10_prefactor_per_second_at_250_C": 12.7}, "log10_rate_of_the_fastest_reaction_per_site_per_second": {"r²SCAN+rVV10": [-7.9, -6.4, -5.4], "rev-vdW-DF2": [-9.3, -7.6, -6.3], "optB88-vdW": [-6.0, -4.9, -4.1], "HSE06-D3(BJ)": [-7.7, -6.2, -5.2], "ωB97M-V": [-8.1, -6.6, -5.5], "spread": [3.3, 2.7, 2.2]}, "other_reactions": [{"equation": "Mo(CO)₆ → MoC₆O₆(NH₂)*, with what it took from the face in brackets", "r²SCAN+rVV10": {"top_eV": 1.0, "reaction_energy_eV": -0.45}}]}}, "co_reactant_on_the_clean_surface": {"Mo(110)": {"cell": "1.12 nm², 64 atoms before the gas, 3×3 k-points and 510 eV", "whole_molecule": {"held_by": "2 bonds between its H and the face's Mo", "shortest_distances_Å": {"its H to the face's Mo": 1.88}, "its_most_stretched_bond": "H–H, by 17%", "bader_charge_of_the_bound_molecule_e": -0.17, "binding_energy_eV": {"r²SCAN+rVV10": -0.5, "rev-vdW-DF2": -0.4, "optB88-vdW": -0.35, "spread": "0.15 eV (30%)"}, "vibrations": "calculated", "desorption": {"log10_prefactor_per_second_at_250_C": 14.5, "log10_rate_constant_per_second": {"r²SCAN+rVV10": [9.2, 10.2, 10.9], "rev-vdW-DF2": [10.3, 11.1, 11.7], "optB88-vdW": [10.9, 11.6, 12.1], "spread": [1.7, 1.4, 1.2]}}}, "fastest_reaction_by_r²SCAN+rVV10_at_250_C": {"equation": "H₂ → H* + H*", "sort": "scission of its H–H bond", "lengths_at_its_top_Å": {"H–H, parting": 1.06}, "bader_charge_of_the_gas's_atoms_at_its_end_e": -0.98, "barrier_eV": {"r²SCAN+rVV10": 0.05, "rev-vdW-DF2": 0.07, "optB88-vdW": 0.08, "spread": "0.03 eV"}, "top_eV": {"r²SCAN+rVV10": -0.45, "rev-vdW-DF2": -0.34, "optB88-vdW": -0.27, "spread": "0.18 eV (40%)"}, "reaction_energy_eV": {"r²SCAN+rVV10": -1.62, "rev-vdW-DF2": -1.41, "optB88-vdW": -1.33, "spread": "0.29 eV (18%)"}, "vibrations": "calculated"}, "log10_rate_of_the_fastest_reaction_per_site_per_second": {"r²SCAN+rVV10": [6.3, 6.2, 6.2], "rev-vdW-DF2": [6.3, 6.2, 6.1], "optB88-vdW": [6.2, 6.2, 6.1], "spread": [0.1, 0.0, 0.1]}}}, "comparison": {"about": "These are calculated steps on ideal slabs, and no forecast of whether or where a film grows, even where the methods agree. A rule that we built on such steps called 22 of 50 published cases of selective deposition rightly (44%), where always saying “no selectivity” gets 25. What follows comes from the same states as the rates above. The precursor's uptake is how often an empty site gains it for at least a second. Where the bound molecule stays that long, every collision is assumed to count, less any that a calculated saddle before that state turns back. Otherwise it's the collisions times the chance of its likeliest reaction that leaves its central atom there. It has a range where a product can fall back or carry that atom off, or where the whole molecule, if it ignored its neighbours, would fill most sites but leaves within a second, as the further step that uses that state up takes a second or no time. Where r²SCAN+rVV10 has a by-product leave within that second, its calculated exit is the further step, and gives no range.", "log10_of_the_precursor's_uptake_on_Mo(110)_over_that_on_aminated cristobalite": {"r²SCAN+rVV10": [12.1, 10.6, 9.5], "rev-vdW-DF2": [13.5, 11.7, 10.4], "optB88-vdW": [10.2, 9.0, 8.2], "spread": [3.3, 2.7, 2.2]}, "at_250_C": "By r²SCAN+rVV10, on Mo(110) the precursor binds by 5.4 eV and stays, and is assumed to be taken up at every collision, which is an upper limit, as any barrier on its way in is left out. On Mo(110) its bound state already has a bond far longer than in the gas, and so is partly reacted. On aminated cristobalite the precursor is taken up by reacting (Mo(CO)₆ → Mo(CO)₅* + CO), at about 10^-6 s⁻¹. Its calculated uptake is at least tenfold faster on Mo(110) by all 3 methods."}, "run_times": {"about": "Measured hours of all the calculations that this pair draws on, most of which other records share. A card is a GPU.", "programs": ["dft", "dft", "PET-MAD-S 1.6.0", "dft-python", "simple-dftd3 1.7"], "r²SCAN+rVV10": {"core_hours": 268.79}, "rev-vdW-DF2": {"core_hours": 18.57}, "optB88-vdW": {"core_hours": 17.28}, "HSE06-D3(BJ)": {"core_hours": 15.18}, "ωB97M-V": {"core_hours": 65.65, "card_hours": 0.01}, "searches, and other runs": {"core_hours": 90.65, "card_hours": 0.05}}}